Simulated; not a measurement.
{"subject": "InP with Ge on 3.7% of the P sites (7.3×10²⁰ cm⁻³)", "series": ["Dopants on 3.7% of the P sites of InP (7.3×10²⁰ cm⁻³)", "Ge on P in InP"], "host": {"name": "InP", "space_group": "F-43m", "conventional_vectors_ang": {"a": [5.886, 0.0, 0.0], "b": [0.0, 5.886, 0.0], "c": [0.0, 0.0, 5.886]}, "about": "Its lattice was relaxed beforehand in our DFT code, with r²SCAN+rVV10.", "conduction_edge_at": "Γ", "valence_edge_at": "Γ"}, "cell": {"about": "One neutral dopant in a periodic cell with the undoped lattice, so the dopants form an ordered array, all of them substitutional, with no pairs, clusters or compensating defects. It doesn't show whether so much can be dissolved, or how much of it would be active in a real sample. In particular, one neutral dopant can't form a negative DX centre by taking another's electron.", "formula": "In27P26Ge", "nearest_dopants_apart_ang": 12.5, "vectors_ang": [[0.0, 8.829, 8.829], [8.829, 0.0, 8.829], [8.829, 8.829, 0.0]]}, "structure": {"method": "r²SCAN in VASP 6.6.1 (our patched build), on a k-mesh of 3×3×3, through Γ, with our own optimiser. PBEsol first relaxed 6 starts with no symmetry in a cell of 64 atoms: the dopant on its site, with its neighbours moved out or in, with a bond broken in either of two ways, and shaken. r²SCAN then relaxed the lowest few there, each with the symmetry that it nearly had, and the best once more with no symmetry and a bond stretched. The lowest, and up to three others that might be lower at this concentration, were then relaxed in this cell. A form with less symmetry is taken only if it's lower by about 0.03 eV. In r²SCAN, a dopant whose valence differs from the replaced atom's began with a moment, and unless one is given lost it, or was lower without it. A hybrid's own relaxation, which wasn't run, might trap a carrier that this leaves free.", "site": "P site, beside 4 In", "point_group": "-43m", "keeps_the_site's_symmetry": true, "dopant's_move_ang": 0.0, "bonds_ang": ["In 2.572", "In 2.572", "In 2.572", "In 2.572"], "the_replaced_atom's_bonds_ang": ["In 2.549", "In 2.549", "In 2.549", "In 2.549"], "atoms_near_the_dopant_ang": ["Ge 0.000 0.000 0.000", "In -1.485 1.485 1.485", "In 1.485 -1.485 1.485", "In -1.485 -1.485 -1.485", "In 1.485 1.485 -1.485", "P 2.953 2.953 -0.002", "P -2.953 -2.953 -0.002", "P 2.953 -0.002 2.953", "P 0.002 -2.953 2.953", "P -2.953 -0.002 -2.953", "P 0.002 2.953 -2.953", "P -0.002 2.953 2.953", "P -2.953 0.002 2.953", "P -2.953 2.953 0.002", "P -0.002 -2.953 -2.953", "P 2.953 0.002 -2.953", "P 2.953 -2.953 0.002"]}, "lattice_strain": {"method": "r²SCAN in VASP 6.6.1 (our patched build): the doped cell's stress, less the undoped cell's and corrected for the plane waves' cutoff and the forces left on its atoms, over the host's stiffness. This is the strain that would free the cell, to first order, averaged over the dopant's orientations. It includes the free carriers' own effect. The bands below are at the undoped lattice, and the gap's further change is the undoped host's under this strain, in r²SCAN.", "known_error": "Against measured lattices, for 17 dopants in Si, Ge, diamond, GaAs, GaSb and two oxides, the median error in the strain over the dopants' density was 0.25 Å³, or 9%, with every sign right, which passed our check. In those oxides, Nb's in SrTiO₃ was 1% too large, and Sn's in In₂O₃ 37% too small. It has no layered host.", "mean_linear_strain_percent": 0.149, "linear_strain_over_the_dopants'_density_ang3": 2.05, "gap's_further_change_eV": -0.026}, "bands": {"method": "Each method is a self-consistent run in VASP 6.6.1 (our patched build) on the structure above, with a Gaussian smearing of 0.08 eV and no spin–orbit coupling. Our own script unfolds its orbitals by projecting them on the host's Bloch states. A doped cell's band edge is where most of the weight of the host's edge state has gone, so the dopant's own states may lie in the gap beyond it. Where the dopant splits degenerate states, an edge or valley is the mean of those that fold onto one k-point of the cell. Changes are from the same cell with no dopant, and an edge's own shift is against the mean potential at the cores of the host's atoms beyond the dopant's neighbours. A share on an atom is that of the weight within all the atoms' spheres. Carriers count as free where over half of their orbital (or 35%, if that gives a whole number of them) lies on the host's few states nearest the edge, or nearly all on its nearest dozen, and the edge itself holds some. Two filled orbitals that share one such state evenly count as one. The plane waves reach 430 eV, with the PAW files Ge_d_GW, In_d_GW and P_GW. The undoped host's Fermi surface for that many carriers comes from fine k-meshes of its primitive cell, in the same method, at 0 K, and gives the rigid bands' values. The unfolded band's shift and slope at 4 pairs of k-points then give the values with the dopant, and those with the same carriers in a uniform background in its place. Those points lie away from the array's Bragg planes, on HSE06's surface for the nearest of 0.5, 1, 2 or 3 carriers in the cell. An ordered array also slows an orbital just by mixing in the host's states that it folds nearby, as a random alloy wouldn't. So the slope is divided by that which the same mixture of up to 14 of the nearest would have in the rigid bands. The Fermi level and the edges keep the array's repulsion between those states, except among nearly level ones, whose mean is taken. The optical mass is ne²/ε₀ωp², with ωp unscreened, so a measured plasma edge lies lower by about √ε∞. It has no enhancement by phonons. None of these functionals has the carriers' dynamical screening, which narrows a real doped crystal's gap, and only the hybrid has part of their exchange. The absorption edge is the lowest vertical transition that the carriers don't block, whether or not it's allowed, with no excitons or band tails. The band that holds no carriers is taken to shift as its edge does. Levels are from the doped cell's valence edge, and their ranges are over the k-points that were run. The dopant's own are the states with over a quarter of their weight on it, within the energies that were looked at. For these levels, an edge that isn't well defined is taken as the undoped cell's, aligned by the potential at the cores, or, in a cell with no free carriers or partly filled band, as its lowest empty level, if that is higher.", "known_error": "The masses missed our check against measured plasma energies: for 10 pairs of host and dopant, HSE06's median error was 32%, and the meta-GGAs' 19 to 34%. In HSE06, Mo in In₂O₃ got no mass, and counts as a miss. P in Ge was within 1%, Sn in In₂O₃ about 10% too light, C in GaAs 45% too heavy, and Nb in SrTiO₃ 65% too light. Two labs' masses for Al in ZnO themselves differ by a factor of 1.8. The rise of the absorption edge, or of the Fermi level over the valence edge, missed our check: for 10 donors in oxides and GaN, HSE06's was always above the measured one, by a median of 0.24 eV, or 82%, and the meta-GGAs' by 0.23 to 0.29 eV. It had the right order in 39 of the 41 pairs of one lab's samples that differ by over 0.05 eV. The gap's narrowing by carriers missed our check: for Si in β-Ga₂O₃ and Zn in GaAs, HSE06 gave only about 12% of that inferred from measurements, and the meta-GGAs about 5%. Which of a dopant's carriers are bound, and its own levels, weren't checked against measurements, and one dopant in a cell can't be a mixture of charge states. Mo on 6.25% of In₂O₃'s In sites has no free electrons here in HSE06, though measured Mo-doped films have 2 to 5×10²⁰ cm⁻³. In our tests on F in ZnO and Al in Si, a cutoff of 620 eV with finer grids moved the meta-GGAs' change of gap, Fermi level and mass by at most 1%. For Al in 54 atoms of Si, a finer k-mesh moved HSE06's by 3%, 1% and under 1%. The array's shape matters. For 147 dopants in two shapes of cell, scaled to one concentration, r²SCAN's change of gap differed by a median of 0.012 eV (28% of it), and for one in ten by over 0.04 eV, or more than its own size. Between two shapes of cell, for 120 donors and acceptors in r²SCAN, the dopant's effect on the Fermi level differed by a median of 0.006 eV (2% of its depth), and for one in ten by over 0.04 eV (9%). Its effect on the mass differed by under 4% of the mass for nine in ten. ", "r²SCAN, a meta-GGA": {"k_mesh": "6×6×6, through Γ", "spin": "It was started with a moment, and lost it.", "outcome": "Each dopant gives 1 free hole to the host's valence band, or 7.3×10²⁰ cm⁻³.", "gap_change_eV": -0.169, "conduction_edge": {"shift_eV": 0.068, "weight_kept_percent": 97, "on_the_dopant_percent": 0.9}, "valence_edge": {"shift_eV": 0.237, "weight_kept_percent": 74, "on_the_dopant_percent": 14.0, "split_between": [{"shift_eV": -0.341, "weight_percent": 25}, {"shift_eV": 0.238, "weight_percent": 74}]}, "free_holes": {"with_the_dopant": {"fermi_level_below_the_valence_edge_eV": 0.19, "fermi_level_below_the_conduction_edge_eV": 1.103, "absorption_edge's_rise_eV": 0.177, "optical_mass_in_electron_masses": 0.518, "unscreened_plasma_energy_eV": 1.39}, "undoped_in_a_uniform_background": {"gap_change_eV": 0.014, "fermi_level_below_the_valence_edge_eV": 0.195, "absorption_edge's_rise_eV": 0.367, "optical_mass_in_electron_masses": 0.511, "unscreened_plasma_energy_eV": 1.4}, "undoped_with_rigid_bands": {"fermi_level_below_the_valence_edge_eV": 0.196, "absorption_edge's_rise_eV": 0.354, "optical_mass_in_electron_masses": 0.508, "unscreened_plasma_energy_eV": 1.4, "states_at_the_fermi_level_per_eV_cm3": 5.7e+21}, "rigid_bands'_change_with_spin_orbit_coupling": {"fermi_level's_depth_eV": 0.027, "optical_mass_percent": 8}}, "band_at_the_fermi_surface": {"slope_over_the_undoped_band's": 0.98, "at_each_pair_of_k_points": [0.97, 0.98, 0.97, 0.99], "with_only_the_seven_nearest_put_down_to_the_array": 0.92, "with_the_array's_own_slowing": 0.76, "weight_kept_percent": 67, "on_the_dopant_percent": 15.0, "mostly_in_its_shell": "p", "on_the_replaced_atom_when_undoped_percent": 2.7}, "notes": ["It may also have a state with a moment, as another method does. Their energies weren't compared.", "The mass with the dopant is rough, and may change much with the cell, since the band keeps only 67% of its weight at the sampled k-points."]}, "TASK, a meta-GGA made for band gaps": {"k_mesh": "6×6×6, through Γ", "spin": "It was started with a moment, and lost it.", "outcome": "Each dopant gives 1 free hole to the host's valence band, or 7.3×10²⁰ cm⁻³.", "gap_change_eV": -0.198, "conduction_edge": {"shift_eV": 0.063, "weight_kept_percent": 97, "on_the_dopant_percent": 0.9}, "valence_edge": {"shift_eV": 0.261, "weight_kept_percent": 73, "on_the_dopant_percent": 15.0, "split_between": [{"shift_eV": -0.356, "weight_percent": 26}, {"shift_eV": 0.264, "weight_percent": 73}]}, "free_holes": {"with_the_dopant": {"fermi_level_below_the_valence_edge_eV": 0.194, "fermi_level_below_the_conduction_edge_eV": 1.831, "absorption_edge's_rise_eV": 0.139, "optical_mass_in_electron_masses": 0.508, "unscreened_plasma_energy_eV": 1.4}, "undoped_in_a_uniform_background": {"gap_change_eV": 0.017, "fermi_level_below_the_valence_edge_eV": 0.204, "absorption_edge's_rise_eV": 0.368, "optical_mass_in_electron_masses": 0.495, "unscreened_plasma_energy_eV": 1.42}, "undoped_with_rigid_bands": {"fermi_level_below_the_valence_edge_eV": 0.205, "absorption_edge's_rise_eV": 0.351, "optical_mass_in_electron_masses": 0.492, "unscreened_plasma_energy_eV": 1.43, "states_at_the_fermi_level_per_eV_cm3": 5.5e+21}}, "band_at_the_fermi_surface": {"slope_over_the_undoped_band's": 0.97, "at_each_pair_of_k_points": [0.96, 0.97, 0.96, 0.98], "with_only_the_seven_nearest_put_down_to_the_array": 0.91, "with_the_array's_own_slowing": 0.74, "weight_kept_percent": 66, "on_the_dopant_percent": 16.0, "mostly_in_its_shell": "p", "on_the_replaced_atom_when_undoped_percent": 2.8}, "notes": ["It may also have a state with a moment, as another method does. Their energies weren't compared.", "The mass with the dopant is rough, and may change much with the cell, since the band keeps only 66% of its weight at the sampled k-points."]}, "LAK, a meta-GGA made for gaps and bonding": {"k_mesh": "6×6×6, through Γ", "spin": "It was started with a moment, and the array's moments are all parallel. An edge's level is the two spins' mean.", "outcome": "The dopant mixes so strongly with the host's valence band that its holes are neither clearly free nor clearly bound, so they are given no number, Fermi level or mass.", "conduction_edge": {"shift_eV": 0.065, "weight_kept_percent": 97, "on_the_dopant_percent": 0.9, "minority_spin_over_majority_eV": 0.003}, "valence_edge": {"note": "It isn't well defined, since the dopant spreads its weight over levels that lie well apart.", "split_in_the_minority_spin_between": [{"shift_eV": -0.297, "weight_percent": 31}, {"shift_eV": 0.281, "weight_percent": 68}]}, "valence_band_at_the_level_that_one_hole_for_each_dopant_would_reach": {"slope_over_the_undoped_band's": 0.96, "at_each_pair_of_k_points": [0.96, 0.97, 0.96, 0.97], "with_only_the_seven_nearest_put_down_to_the_array": 0.9, "with_the_array's_own_slowing": 0.7, "weight_kept_percent": 61, "on_the_dopant_percent": 17.0, "mostly_in_its_shell": "p", "on_the_replaced_atom_when_undoped_percent": 2.7}, "impurity_bands_in_the_gap": [{"spin": "majority", "mean_eV": 0.08, "range_eV": [-0.04, 0.26], "filled_percent": 70, "on_the_dopant_percent": 18, "on_its_neighbours_percent": 18, "can_hold_electrons": 1}, {"spin": "minority", "mean_eV": 0.1, "range_eV": [-0.01, 0.28], "filled_percent": 61, "on_the_dopant_percent": 19, "on_its_neighbours_percent": 19, "can_hold_electrons": 1}], "energies_looked_at_eV": [-0.8, 4.3]}, "no_result": {"HSE06": "It wasn't run in this cell."}}, "run_times": ["PBEsol relaxation of a doped cell in VASP, 6 runs (64 atoms): 118 to 1,110 s each on 16 vCPUs (AMD EPYC, Intel Xeon).", "r²SCAN relaxation of a doped cell in VASP, 4 runs (54 to 64 atoms): 450 to 5,427 s each on 32 vCPUs (AMD EPYC).", "r²SCAN relaxation of a doped cell in VASP (54 atoms): 1,039 s on 16 vCPUs (AMD EPYC).", "r²SCAN bands of the doped cell in VASP, 2 runs (54 atoms): 1,756 to 2,821 s each on 32 vCPUs (AMD EPYC).", "r²SCAN stress of the doped cell in VASP (54 atoms): 8,255 s on 32 vCPUs (AMD EPYC).", "r²SCAN stress of the undoped cell in VASP (54 atoms): 2,323 s on 32 vCPUs (AMD EPYC).", "r²SCAN bands of the undoped cell in VASP (54 atoms): 3,051 s on 32 vCPUs (AMD EPYC).", "r²SCAN bands of the undoped cell with carriers in a uniform background in VASP (54 atoms): 1,741 s on 32 vCPUs (AMD EPYC).", "TASK bands of the doped cell in VASP (54 atoms): 4,059 s on 32 vCPUs (AMD EPYC).", "TASK bands of the undoped cell in VASP (54 atoms): 2,286 s on 32 vCPUs (AMD EPYC).", "TASK bands of the undoped cell with carriers in a uniform background in VASP (54 atoms): 1,899 s on 32 vCPUs (AMD EPYC).", "LAK bands of the doped cell in VASP (54 atoms): 3,895 s on 32 vCPUs (AMD EPYC).", "LAK bands of the undoped cell in VASP (54 atoms): 2,367 s on 32 vCPUs (AMD EPYC).", "LAK bands of the undoped cell with carriers in a uniform background in VASP (54 atoms): 2,241 s on 32 vCPUs (AMD EPYC)."]}